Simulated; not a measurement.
{"formula": "Hf2IrAl3", "space_group": "P6_3/mmc", "property": "orbital make-up of the electronic states", "method": {"name": "r²SCAN, with Löwdin's projections of the states", "program": "our DFT code", "known_error": "In our tests on 61 crystals, our DFT code and VASP agreed within 0.05 eV on a centre and 1 point on a share nine times in ten, but another choice of orbitals often changes a share by 10 to 60% of itself, and typically moves a centre by 0.1 eV, or by 0.3 for an early metal's d and 0.7 for a metal's p."}, "notes": ["Our DFT code projects the states on free atoms' orbitals, made orthogonal by Löwdin's method, and our own script averages over energy, so counts and shares are approximate.", "A shell's centre is the mean energy of the middle 80% of its filled states, over all its element's atoms, and its marks are the means around their 10% and 90% points. Its count includes its share of the bonds, so a formally empty shell has one too.", "Energies are from the Fermi level, and states are counted down to −12 eV, or −17 for Hf 5d and Al 3p. A shell may have gaps between its marks, so its centre is a mean and needn't be a level. Weight in a distant band can pull a mark far out, and the centre too.", "Densities of states are of both spins, and are converged to about 5%, except beside narrow peaks and in dips. Those at the Fermi level are averaged over about 0.1 eV, so beside a steep edge they take in its tail.", "The rest of the states lies in shells that aren't named, such as most elements' outer s, or in no orbital, as between the atoms. Most metals' empty p shells aren't projected on, so their neighbours' counts and shares take in part of that weight.", "These states are calculated without spin–orbit coupling, which would split Hf 5d and Ir 5d."], "caution": "The crystal's structure or ground state is in some doubt; see the notes after the results.", "values": {"filled_shells": {"Hf 5d": {"electrons_per_atom": 3.1, "centre_eV": -2.14, "lower_mark_eV": -5.6, "upper_mark_eV": -0.3}, "Ir 5d": {"electrons_per_atom": 8.0, "centre_eV": -3.39, "lower_mark_eV": -5.1, "upper_mark_eV": -1.5}, "Al 3p": {"electrons_per_atom": 2.3, "centre_eV": -3.79, "lower_mark_eV": -7.7, "upper_mark_eV": -1.0}}, "states_at_the_fermi_level_per_eV_per_atom": 0.54, "mean_states_per_eV_per_atom_in_ranges_from_the_fermi_level": {"−1.5 to 0 eV": 0.58, "−0.3 to 0 eV": 0.65, "0 to 0.3 eV": 0.68, "0 to 1.5 eV": 0.48}, "shares_at_the_fermi_level_percent": {"Hf 5d": 58, "Ir 5d": 20, "Al 3p": 14, "the rest": 8}, "states_at_the_fermi_level_per_eV_per_atom_of_its_element": {"Hf 5d": 0.95, "Ir 5d": 0.64, "Al 3p": 0.15}}, "structure": {"cell": {"a": 5.237, "c": 8.392}, "sites": [["Hf", "4f", "1/3", "2/3", 0.0622], ["Ir", "2a", 0, 0, 0], ["Al", "6h", 0.832, 0.664, 0.25]], "relaxed_in": "r²SCAN", "starting_structure": "a calculated one from the Alexandria database"}, "ground_state": {"method": "r²SCAN", "program": "our DFT code", "energy_above_hull_meV_per_atom": 0, "magnetic_order": "ferromagnetic"}, "notes_on_the_results": {"notes": ["Within 1.5 eV of the Fermi level the density of states, per eV and atom and averaged over about 0.1 eV, is highest (0.80) at −0.30 eV. It stays above half of that from −2.12 to +0.93 eV, which reaches beyond those 1.5 eV. Within 1.5 eV of the Fermi level it is lowest (0.31) at +1.30 eV.", "The remaining notes are on the crystal's structure and ground state.", "DFT often gives a metal weak moments that the real one lacks, so this one's may not be real."]}, "run_times": {"this_property": ["Our DFT code, r²SCAN single point with density of states (12 atoms, 320 k-points, 1,800-point k-mesh for the density of states, spin-polarised): 43 s on 16 vCPUs (AMD EPYC)."]}}